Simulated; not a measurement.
{"formula": "Na4MgGe2Se6", "space_group": "C2", "property": "band gap under pressure", "method": {"name": "r²SCAN, from cells of slightly less and more volume with the shape and atoms relaxed, at 0 K", "program": "dft", "known_error": "In our tests of r²SCAN on nine mostly stiff crystals without moments, the gap's dE/d ln V was on average 1.0 eV from the measured one and its dE/dP 7 meV per GPa, though a soft crystal's error per GPa can be many times that."}, "notes": ["The remaining notes are on the crystal's structure and ground state.", "The gap in r²SCAN is typically 20 to 30% too narrow, by our tests."], "caution": "Some of these results are doubtful; see the notes after them.", "values": {"gap_slope_with_pressure_meV_per_GPa": 18.5, "gap_slope_with_log_volume_eV": -0.55, "least_direct_gap_slope_with_log_volume_eV": -0.62, "hydrostatic_bulk_modulus_GPa": 30.0}, "structure": {"cell": {"a": 7.74, "b": 11.987, "c": 7.103, "beta": 106.85}, "sites": [["Na", "2a", 0, 0, 0], ["Na", "2a", 0, 0.3093, 0], ["Na", "2a", 0, 0.6753, 0], ["Na", "2b", 0, 0.8465, 0.5], ["Mg", "2b", 0, 0.485, 0.5], ["Ge", "4c", 0.1627, 0.1617, 0.5562], ["Se", "4c", 0.2255, 0.504, 0.2507], ["Se", "4c", 0.2292, 0.6507, 0.7207], ["Se", "4c", 0.2326, 0.3313, 0.7354]], "relaxed_in": "r²SCAN", "starting_structure": "a calculated one from the Materials Project"}, "ground_state": {"method": "r²SCAN", "program": "dft", "energy_above_hull_meV_per_atom": 0, "band_gap_eV": 2.34, "magnetic_order": "none"}, "notes_on_the_results": {"notes": ["With 2% less and more volume (steps of 0.02 in ln V), and the shape and atoms relaxed, the pressure changes by +0.63 and −0.57 GPa, which is a bulk modulus of 30.0 GPa. Each 1% of volume changes a by 0.29%, b by 0.32% and c by 0.39%, and the angles too.", "The r²SCAN gap changes by +11 meV when squeezed and by −11 meV when stretched, so dE/d ln V is −0.55 eV and dE/dP is 18.5 meV per GPa.", "The least direct gap changes by +12 meV when squeezed and by −12 meV when stretched, so its dE/d ln V is −0.62 eV and its dE/dP is 20.7 meV per GPa.", "A slope of under 1 eV in the volume is within the method's error, so even its sign is unsure."]}, "run_times": {"this_property": ["r²SCAN relaxation in a fixed cell, 7 runs (13 atoms, 150 k-points): from 31 s (2 steps) to 50 s (5 steps) on 16 vCPUs (AMD EPYC), summing to 4.8 min.", "r²SCAN single point with band energies, 3 runs (13 atoms, 30 k-points, bands at 29 k-points): 31 s each on 4 vCPUs (AMD EPYC), summing to 93 s.", "Together these used 83 vCPU-minutes."]}}